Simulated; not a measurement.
{"formula": "Sc2Au6In", "space_group": "C2/m", "property": "relaxed structure and formation energy", "method": {"name": "r²SCAN", "program": "our DFT code", "known_error": "On alloys and other crystals with few anions or none in our tests, it missed measured formation enthalpies by 0.05 eV per atom and volumes by 1.5% on average. Its competing phases and elements may have used any of our builds. Put on one zero, their energies agreed within 0.13 meV per atom in nine of ten, but about one magnetic run in fifty ended in another state."}, "notes": ["A learned potential took the relaxation's first steps, and DFT finished it. No distortion of lower symmetry was looked for, except any that an order of spins or orbitals brings, so the crystal may be unstable against one.", "The values with spin–orbit coupling rest on a further run, with no atom moved. All the others leave it out. In our tests on six compounds, our DFT code and VASP differed by 0.01 eV per atom on average in the coupling's effect on the formation energy.", "The hull is built from a list of measured and predicted phases of these elements, in the same method. Most of those were relaxed by a learned potential and then loosely by DFT, which in a few left the potential's cell as it was.", "In our tests the cohesive energies of 22 transition metals missed by 0.4 eV per atom on average, and a compound carries its elements' errors in proportion.", "The states at the Fermi level are averaged over about 0.1 eV.", "A label such as Au1 counts that element's sites, in the structure's order.", "The formation energy is relative to hcp Sc (ferromagnetic in r²SCAN, unlike the real metal; the moments lower that metal by about 40 meV per Sc atom), fcc Au and tetragonal In.", "Our list of phases has no other structure of this formula, so none was compared."], "values": {"formation_energy_eV_per_atom": -0.613, "energy_above_hull_meV_per_atom": 48, "cohesive_energy_eV_per_atom": 4.06, "band_gap_eV": 0.0, "states_at_fermi_level_per_eV_per_atom": 0.31, "unenhanced_sommerfeld_coefficient_mJ_per_K2_per_mol_of_atoms": 0.74, "density_g_per_cm3": 13.77, "volume_Å3_per_atom": 18.58, "magnetic_order": "none", "formation_energy_with_spin_orbit_eV_per_atom": -0.626, "band_gap_with_spin_orbit_eV": 0.0, "states_at_fermi_level_with_spin_orbit_per_eV_per_atom": 0.32, "dimensions_of_bonding": 3, "is_polar": false, "nearest_neighbours_Å": {"Au–Au": 2.85, "Au–In": 2.86, "Sc–Au": 2.87}, "neighbours": {"Sc": "10 Au at 2.87 to 2.97 Å, 2 In at 3.54 Å and 2 Sc at 3.62 Å", "Au1": "3 In (1 at 2.86, 1 at 2.92 and 1 at 2.95 Å), 5 Au at 2.88 to 2.97 Å and 2 Sc at 2.89 Å", "Au2": "5 Au at 2.85 to 2.97 Å, 4 Sc at 2.87 to 2.97 Å and 1 In at 2.99 Å", "In": "10 Au at 2.86 to 2.99 Å"}, "lowest_mixture_of_other_formulas": [{"formula": "ScAu2", "space_group": "I4/mmm", "share_of_atoms": 0.5, "formation_energy_eV_per_atom": -0.874, "structure_is_from": "the Materials Project"}, {"formula": "ScAu4", "space_group": "I4/m", "share_of_atoms": 0.278, "formation_energy_eV_per_atom": -0.582, "structure_is_from": "the Materials Project"}, {"formula": "AuIn", "space_group": "Cmcm", "share_of_atoms": 0.222, "formation_energy_eV_per_atom": -0.28, "structure_is_from": "our own calculations"}], "energy_above_that_mixture_meV_per_atom": 48}, "structure": {"cell": {"a": 5.016, "b": 15.194, "c": 5.029, "beta": 119.25}, "sites": [["Sc", "4g", 0, 0.1643, 0], ["Au", "4i", 0.3323, 0, 0.1721], ["Au", "8j", 0.1619, 0.3293, 0.3246], ["In", "2c", 0, 0, 0.5]], "relaxed_in": "r²SCAN", "before_relaxation": {"source": "a calculated one from the Alexandria database", "space_group": "C2/m", "cell": {"a": 5.061, "b": 15.268, "c": 5.086, "beta": 119.12}, "sites": [["Sc", "4g", 0, 0.164, 0], ["Au", "4i", 0.3319, 0, 0.1716], ["Au", "8j", 0.1609, 0.3291, 0.3241], ["In", "2c", 0, 0, 0.5]]}}, "notes_on_the_results": {"notes": ["No lower state came from starting with parallel or opposed spins."]}, "run_times": {"relaxation_and_ground_state": ["The learned potential PET-MAD, first guess at the structure, which DFT may not use (9 atoms): 18 s on 4 vCPUs (AMD EPYC).", "Our DFT code, r²SCAN single point, 6 runs (9 atoms): from 11 s (192 k-points, light settings) to 28 s (192 k-points, spin-polarised, light settings) on 4 vCPUs (AMD EPYC), summing to 1.9 min.", "Our DFT code, r²SCAN single point, 5 runs: from 13 s (9 atoms, 600 k-points) to 17 s (18 atoms, 96 k-points, spin-polarised, light settings) on 16 vCPUs (AMD EPYC), summing to 74 s.", "Our DFT code, r²SCAN relaxation, 2 runs (9 atoms): 14 s (240 k-points, 5 steps) and 27 s (600 k-points, 4 steps) on 16 vCPUs (AMD EPYC).", "Our DFT code, r²SCAN single point with band energies (9 atoms, 320 k-points, bands at 432 k-points): 17 s on 16 vCPUs (AMD EPYC).", "Our DFT code, r²SCAN single point with density of states (9 atoms, 120 k-points, 960-point k-mesh for the density of states): 18 s on 16 vCPUs (AMD EPYC).", "Our DFT code, r²SCAN+SOC single point with density of states (9 atoms, 120 k-points, 960-point k-mesh for the density of states): 48 s on 16 vCPUs (AMD EPYC).", "Together these used 61 vCPU-minutes."]}}